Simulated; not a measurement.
{"formula": "ThPaSbN2", "space_group": "I4mm", "property": "orbital make-up of the electronic states", "method": {"name": "r²SCAN, with Löwdin's projections of the states", "program": "our DFT code", "known_error": "In our tests on 61 crystals, our DFT code and VASP agreed within 0.05 eV on a centre and 1 point on a share nine times in ten, but another choice of orbitals often changes a share by 10 to 60% of itself, and typically moves a centre by 0.1 eV, or by 0.3 for an early metal's d and 0.7 for a metal's p."}, "notes": ["Our DFT code projects the states on free atoms' orbitals, made orthogonal by Löwdin's method, and our own script averages over energy, so counts and shares are approximate.", "A shell's centre is the mean energy of the middle 80% of its filled states, over all its element's atoms, and its marks are the means around their 10% and 90% points. Its count includes its share of the bonds, so a formally empty shell has one too.", "What a shell has below the lowest energy that is counted, as in the 2s bands of N, O and F, is left out, so its count can be short.", "Energies are from the valence-band top, and states are counted down to −12 eV, or −17 for Sb 5s. A shell may have gaps between its marks, so its centre is a mean and needn't be a level. Weight in a distant band can pull a mark far out, and the centre too.", "In reality the 5f states of Pa are much changed by spin–orbit coupling and by correlation, which are left out, so their figures are only a rough guide.", "The shares of the highest filled and the lowest empty state are means over any states that are degenerate with them. Those within 0.3 eV can differ, since a flatter band nearby can outweigh that state.", "In reality the 5f states of Th and Pa are much changed by spin–orbit coupling and by correlation, which are left out, so their figures are only a rough guide.", "The rest of the states lies in shells that aren't named, such as most elements' outer s, or in no orbital, as between the atoms. Most metals' empty p shells aren't projected on, so their neighbours' counts and shares take in part of that weight.", "The d shells of Th and Pa are wide enough to take in part of the neighbours' states, so their weight in the filled states can be too high.", "The f shell of Th is empty in the free atom, so its count is mixed in from other states, and its weight in the filled states depends much on the projection.", "r²SCAN puts the empty f levels of Th too low, so their share of the lowest empty states can be too high.", "The remaining notes are on the crystal's structure and ground state.", "Few compounds of Pa have been made, so a missing competing phase is likelier than usual.", "The ground state's two gaps alone don't show whether spin–orbit coupling has inverted the bands.", "With spin–orbit coupling a gap in r²SCAN is usually too narrow, unless the bands are inverted, so it needn't be nearer the real one than the gap without."], "caution": "The crystal's structure or ground state is in some doubt; see the notes after the results.", "values": {"filled_shells": {"Th 6d": {"electrons_per_atom": 1.9, "centre_eV": -3.75, "lower_mark_eV": -6.3, "upper_mark_eV": -1.5}, "Th 5f": {"electrons_per_atom": 0.6, "centre_eV": -2.67, "lower_mark_eV": -4.5, "upper_mark_eV": -0.8}, "Pa 6d": {"electrons_per_atom": 2.1, "centre_eV": -4.02, "lower_mark_eV": -6.7, "upper_mark_eV": -1.7}, "Pa 5f": {"electrons_per_atom": 1.6, "centre_eV": -2.43, "lower_mark_eV": -4.4, "upper_mark_eV": -0.6}, "Sb 5s": {"electrons_per_atom": 1.5, "centre_eV": -8.9, "lower_mark_eV": -9.3, "upper_mark_eV": -7.0}, "Sb 5p": {"electrons_per_atom": 3.6, "centre_eV": -1.88, "lower_mark_eV": -3.9, "upper_mark_eV": -0.7}, "N 2p": {"electrons_per_atom": 3.7, "centre_eV": -3.78, "lower_mark_eV": -4.9, "upper_mark_eV": -2.3}}, "shares_within_0.3_eV_of_the_valence_band_top_percent": {"Sb 5p": 48, "Pa 5f": 27, "Th 5f": 7, "Th 6d": 6, "Pa 6d": 5, "N 2p": 5, "the rest": 2}, "shares_within_0.3_eV_of_the_conduction_band_bottom_percent": {"Pa 5f": 74, "Th 6d": 9, "Pa 6d": 8, "Th 5f": 4, "Sb 5p": 1, "N 2p": 1, "the rest": 2}, "shares_of_the_highest_filled_state_percent": {"Sb 5p": 46, "Pa 5f": 28, "N 2p": 7, "Th 5f": 6, "Th 6d": 6, "Pa 6d": 5, "the rest": 2}, "shares_of_the_lowest_empty_state_percent": {"Pa 5f": 62, "Pa 6d": 15, "Th 6d": 13, "Th 5f": 6, "the rest": 3}}, "structure": {"cell": {"a": 3.99, "c": 12.734}, "sites": [["Th", "2a", 0, 0, 0], ["Pa", "2a", 0, 0, 0.3161], ["Sb", "2a", 0, 0, 0.6606], ["N", "4b", 0, 0.5, 0.3984]], "relaxed_in": "r²SCAN", "starting_structure": "a calculated one from the Alexandria database"}, "ground_state": {"method": "r²SCAN", "program": "our DFT code", "energy_above_hull_meV_per_atom": 0, "magnetic_order": "none"}, "notes_on_the_results": {"notes": ["These states are calculated without spin–orbit coupling, which would split Sb 5p, Th 5f and Th 6d, and could mix or swap the make-up of the band edges.", "The remaining notes are on the crystal's structure and ground state.", "In r²SCAN, a gap as narrow as this crystal's is often half the real one, or less."]}, "run_times": {"this_property": ["Our DFT code, r²SCAN single point with density of states (5 atoms, 8×8×8 k-mesh, 15×15×15 k-mesh for the density of states): 57 s on 4 vCPUs (Intel Xeon)."]}}